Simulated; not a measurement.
{"formula": "MgSiP2", "space_group": "Pna2_1", "property": "point defect", "of": {"defect": "Li on Mg's site"}, "method": {"name": "DD-RSH-CAM supercell at one k-point, with the atoms held where r²SCAN left them after a search in PBEsol, and corrected for its size", "program": "VASP 6.6.1, with our DFT code for the band gap and the permittivities, and pydefect 0.10.1 for the correction", "known_error": "Four deep acceptors' levels were 0.4 to 1.2 eV deeper than measured."}, "notes": ["Charges from +1 to −1 were calculated, in a supercell of 64 atoms whose images lie 12.2 Å apart. There, at one mean-value k-point, away from Γ, VASP relaxed ten defect structures with PBEsol, and then, with r²SCAN, the best at each charge that the defect held. A relaxation stops, often at its first step in the second functional, once it is predicted to gain under 4 meV more in the first or 8 meV in the second, and that gain is counted. One that runs out of steps may have up to 50 meV left. The size correction (after Kumagai and Oba) uses a static permittivity of 9.7 to 10.4 by axis.", "The remaining notes are on the crystal's structure and ground state.", "The gap in r²SCAN is typically 20 to 30% too narrow, by our tests."], "caution": "Some of these results are doubtful; see the notes after them.", "values": {"stable_charges": null, "transition_levels": null}, "structure": {"cell": {"a": 6.574, "b": 8.04, "c": 6.349}, "sites": [["Mg", "4a", 0.0881, 0.1205, 0], ["Si", "4a", 0.0694, 0.626, 0.0038], ["P", "4a", 0.0524, 0.6072, 0.3593], ["P", "4a", 0.1029, 0.1458, 0.3997]], "relaxed_in": "r²SCAN", "starting_structure": "a calculated one from the Alexandria database"}, "ground_state": {"method": "r²SCAN", "program": "our DFT code", "energy_above_hull_meV_per_atom": 0, "magnetic_order": "none"}, "notes_on_the_results": {"notes": ["VASP then ran DD-RSH-CAM on two of the defect's structures and on the perfect cell, with the atoms held. Those are the states that were stable in r²SCAN or might become so, and the hybrid hasn't tested any other charge. The valence-band top is the perfect cell's highest level, moved by r²SCAN's step from its k-point to the true top, and the gap of 2.7 eV is DD-RSH-CAM's by our DFT code. DD-RSH-CAM's share of exact exchange falls from 100% at short range to 13% at long range, which is the inverse of the crystal's electronic permittivity, and is half way between at 0.4 Å.", "Its levels in DD-RSH-CAM aren't settled, since at a charge of 0 a carrier has a wide orbital, which in so small a cell gains up to 0.2 eV too much by exchange with itself.", "Counting from the valence-band top, the study from r²SCAN's energies, in HSE06's gap of 2.5 eV, has (0/−1) at 0.32 eV. That puts (0/−1) 2.23 eV below HSE06's conduction-band bottom. That study's energy at a charge of 0 isn't plain r²SCAN's, whose self-interaction tends to spread a carrier. The trapped hole's energy is taken from its orbital, as calculated in the same structure without that carrier.", "These further numbers aren't settled. By DD-RSH-CAM's own states, at 0 and −1, (0/−1) lies 0.35 eV above the valence-band top. The energy of so spread a hole depends on the cell. At its one k-point, the perfect crystal's highest filled level lies 0.12 eV below the valence-band top, and the hole gains up to 0.22 eV by exchange with itself.", "Another form of this crystal is 2 meV per atom lower, so this one may be unstable to a distortion that this supercell can't hold."]}, "run_times": {"this_property": ["Our DFT code, r²SCAN DFPT permittivity and Born charges with their ground state (16 atoms, 48 k-points, 180-point k-mesh for the density and further k-points of its own for the field's response): 44 s on 16 vCPUs (AMD EPYC).", "Our DFT code, RPA@r²SCAN dielectric matrix at one q-point with its ground state (16 atoms, 2 k-points, 1,400 empty bands, 150 eV screening cutoff): 30 s on 16 vCPUs (AMD EPYC).", "Our DFT code, DD-RSH-CAM single point (16 atoms, 36 k-points): 94 s on 16 vCPUs (AMD EPYC).", "Our DFT code, DD-RSH-CAM's screened stand-in single point with band energies (16 atoms, 36 k-points, bands at 6 k-points): 2.0 min on 16 vCPUs (AMD EPYC).", "Our DFT code, r²SCAN single point (16 atoms, 36 k-points): 12 s on 4 vCPUs (AMD EPYC).", "Our DFT code, HSE06 single point with band energies (16 atoms, 36 k-points, bands at 6 k-points): 2.0 min on 16 vCPUs (AMD EPYC).", "Our DFT code, r²SCAN single point with band energies (16 atoms, 64 k-points, bands at 4 k-points): 15 s on 4 vCPUs (AMD EPYC).", "Our DFT code, r²SCAN DFPT Γ-point phonons, permittivity and Born charges with their ground state (16 atoms, 48 k-points, 180-point k-mesh for the density and further k-points of its own for the field's response): 90 s on 16 vCPUs (AMD EPYC).", "pydefect, finite-size charge corrections, 13 runs: 2 to 3 s each on 4 vCPUs, summing to 27 s.", "Its runs, timed or not, include those on the perfect crystal, and the semilocal search for the defect's structures."]}}